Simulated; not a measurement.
{"material": "bilayer AgCN₂H₃", "family": "bilayers of layered halides, oxides and other crystals", "design": {"layer": "AgCN2H3"}, "joint": "bilayer AgCN₂H₃", "method": "Two layers in vacuum, at 0 K, with their atoms and lattice relaxed in r²SCAN+rVV10 (PAW, 500 eV, and 700 eV for the lattice). They are also pressed up to 1.2 Å closer and relaxed again, and the lower minimum is kept. Stiffnesses are those between the layers' centres of mass, with each plane of atoms free to move as a whole, and that for shear is the mean of two directions. The parted layers keep the joint's lattice. Where a crystal has two unlike gaps that alternate, only one is calculated. Band gaps are found on a k-mesh, where any spin–orbit shift is r²SCAN's, and any shift to HSE06 is interpolated from a mesh that may be coarser. Energies and forces have no spin–orbit coupling or dipole correction. No other stacking, magnetic order or charge-density wave is sought.", "check_against_measurements": {"summary": "The gap was compared with those of 43 bulk crystals (Crystallography Open Database), 36 of them with halogens outermost. On the 40 that gave a value it was 0.02 Å too wide on average, and 0.11 Å off in a change between two of them, against 1.0 Å for predicting none. Only three had gaps under 2 Å, which came out about 0.16 Å too narrow, and without them the error is 0.09 Å against 0.46. All but one had at most 8 atoms in a layer's cell, as only half of the list does. The comparison leaves out hydroxides, which are unchecked, and five layers with pnictogens outermost that had been compared earlier, one of which was 1.1 Å wider than its bulk crystal. The stiffnesses were compared with 13 crystals' each, nearly all from a bulk crystal's elastic constants or vibrations, which needn't be a bilayer's. A change in the shear stiffness was off by a factor of 2.3, against 2.7 for predicting none, and one in the normal stiffness by a factor of 2.6, which is no better than predicting none. Without that same pnictogen the factors are 1.5 and 1.9. The work of separation is unchecked.", "properties": {"gap between the layers": {"bar": "met", "least_change_taken_as_resolved": "0.35 Å"}}, "failed": {"normal stiffness": "an error in a change of 0.96 in the logarithm, against a bar of 0.25 and 0.88 for predicting no change"}}, "start": "The layers began as they lie in a measured crystal, of space group 57 (the Crystallography Open Database's entry 7103193; Chippindale et al., Chemical communications (Cambridge, England), 2008). Their gap began at 1.92 Å. Once relaxed, they were pressed 1.2 Å closer and relaxed again, which led to the same energy, within 0.002 J/m².", "spins": "The calculation has no spin polarisation, since parallel spins didn't lower the energy of one layer, as it began, by over 5 meV a cell.", "k_mesh": [14, 11], "values": {"normal_stiffness_GPa_per_nm": 99.9, "breathing_mode_per_cm": 46.5, "breathing_mode_share_of_rigid_motion": 0.89, "shear_stiffness_GPa_per_nm": 16.6, "shear_modes_per_cm": [17.4, 18.3], "gap_between_outermost_nuclei_angstrom": 1.79, "nearest_atoms": "N–H", "nearest_distance_angstrom": 2.3, "work_of_separation_J_per_m2": 0.365, "rigid_pull_angstrom_and_J_per_m2": [[-0.3595, 0.1101], [-0.1795, 0.0223], [0.0005, 0.0], [0.1805, 0.0148], [0.3605, 0.0483], [0.5405, 0.0889], [0.7205, 0.1302], [0.9005, 0.1686], [1.0805, 0.2027]], "one_layer_as_it_lies_in_the_joint": {"method": "HSE06 plus r²SCAN's spin–orbit shift", "band_gap_eV": 3.01}, "bilayer": {"method": "HSE06 plus r²SCAN's spin–orbit shift", "band_gap_eV": 2.91}}, "structure_before_relaxing": {"lattice_angstrom": [[3.903, 0.0, 0.0], [0.0, 5.324, 0.0], [0.0, 0.0, 29.16]], "symbols": ["Ag", "C", "Ag", "N", "C", "H", "H", "N", "H", "N", "N", "H", "H", "H", "Ag", "Ag", "C", "H", "H", "N", "C", "H", "N", "N", "H", "H", "H", "N"], "positions_angstrom": [[2.952, 1.331, 11.082], [0.633, 3.993, 12.246], [0.951, 3.993, 10.214], [3.398, 1.331, 7.915], [3.27, 1.331, 9.05], [2.072, 2.002, 13.421], [3.239, 1.331, 13.621], [2.527, 1.331, 13.163], [2.072, 0.66, 13.421], [0.505, 3.993, 13.382], [1.376, 3.993, 8.134], [0.664, 3.993, 7.676], [1.831, 3.322, 7.876], [1.831, 4.664, 7.876], [2.952, 3.993, 18.078], [0.951, 1.331, 18.946], [0.633, 1.331, 16.914], [2.072, 3.322, 15.739], [2.072, 4.664, 15.739], [2.527, 3.993, 15.997], [3.27, 3.993, 20.11], [3.239, 3.993, 15.539], [3.398, 3.993, 21.245], [1.376, 1.331, 21.026], [1.831, 0.66, 21.284], [1.831, 2.002, 21.284], [0.664, 1.331, 21.484], [0.505, 1.331, 15.778]], "layer": [0, 0, 0, 0, 0, 0, 0, 0, 0, 0, 0, 0, 0, 0, 1, 1, 1, 1, 1, 1, 1, 1, 1, 1, 1, 1, 1, 1]}, "structure": {"lattice_angstrom": [[3.755, 0.0, 0.0], [0.0, 5.0014, 0.0], [0.0, 0.0, 29.16]], "symbols": ["Ag", "C", "Ag", "N", "C", "H", "H", "N", "H", "N", "N", "H", "H", "H", "Ag", "Ag", "C", "H", "H", "N", "C", "H", "N", "N", "H", "H", "H", "N"], "positions_angstrom": [[2.937, 1.25, 11.037], [0.828, 3.751, 12.223], [0.904, 3.751, 10.201], [2.911, 1.25, 7.854], [2.96, 1.25, 9.018], [2.223, 2.073, 13.455], [3.616, 1.25, 13.685], [2.745, 1.25, 13.16], [2.223, 0.427, 13.455], [0.825, 3.751, 13.387], [1.02, 3.751, 8.06], [0.095, 3.751, 7.648], [1.499, 2.915, 7.73], [1.499, 4.587, 7.73], [2.937, 3.751, 18.122], [0.904, 1.25, 18.958], [0.828, 1.25, 16.937], [2.223, 2.928, 15.705], [2.223, 4.574, 15.705], [2.745, 3.751, 15.999], [2.96, 3.751, 20.142], [3.616, 3.751, 15.475], [2.911, 3.751, 21.306], [1.02, 1.25, 21.099], [1.499, 0.414, 21.43], [1.499, 2.086, 21.43], [0.095, 1.25, 21.512], [0.825, 1.25, 15.772]], "layer": [0, 0, 0, 0, 0, 0, 0, 0, 0, 0, 0, 0, 0, 0, 1, 1, 1, 1, 1, 1, 1, 1, 1, 1, 1, 1, 1, 1]}, "run_times": ["r²SCAN+rVV10 single points, 2 runs (14 atoms): 15 s each on 16 vCPUs (AMD EPYC, Intel Xeon).", "r²SCAN+rVV10 relaxation of the lattice in the DFT code, 2 runs (28 atoms): 510 to 916 s each on 16 vCPUs (AMD EPYC).", "r²SCAN+rVV10 relaxation, 3 runs (14 to 28 atoms): 65 to 497 s each on 16 vCPUs (AMD EPYC, Intel Xeon).", "r²SCAN+rVV10 single points, 16 runs (28 atoms): 42 to 351 s each on 16 vCPUs (AMD EPYC, Intel Xeon).", "r²SCAN+rVV10 band edges, 4 runs (14 to 28 atoms): 9 to 38 s each on 16 vCPUs (AMD EPYC, Intel Xeon).", "r²SCAN spin–orbit band edges, 2 runs (14 to 28 atoms): 24 to 87 s each on 60 vCPUs (AMD EPYC).", "HSE06 band edges, 2 runs (14 to 28 atoms): 125 to 301 s each on 16 vCPUs (AMD EPYC)."]}